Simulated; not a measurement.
{"formula": "NaTaVO5", "space_group": "C2/c", "property": "band gap", "method": {"name": "HSE06, without phonons or spin–orbit coupling, but for the values that name the coupling", "program": "dft", "known_error": "In our tests on seven magnetic oxides of Ti or V, HSE06's gap was 0.9 to 2.2 eV wider than the measured one."}, "notes": ["HSE06 can hold up moments and open a false gap in a compound that is really a metal, as many with one d electron or a mixed valence are.", "That is with the moments along c, and is only an estimate, since a magnet's band edges may be other states in the two methods.", "Coordinates of k are in the reciprocal axes of the conventional cell.", "The remaining notes are on the crystal's structure and ground state.", "r²SCAN+U can choose the wrong magnetic order, or give one to a crystal that really has none.", "A U can give moments to a compound with one d electron that really has none, as it does the metal SrVO₃, and VO₂, whose ions really pair."], "values": {"band_gap_eV": 2.29, "gap_type": "indirect", "valence_top_at": "zone-boundary point k = (0, 1, 0.5)", "conduction_bottom_at": "Γ", "least_direct_gap_eV": 2.42, "least_direct_gap_at": "Γ", "band_gap_with_spin_orbit_eV": 2.29, "sizes_of_the_largest_moments_within_atomic_spheres_μB": {"V": 0.72}}, "structure": {"cell": {"a": 6.742, "b": 9.106, "c": 7.418, "beta": 112.99}, "sites": [["Na", "4e", 0, 0.3246, 0.25], ["Ta", "4a", 0, 0, 0], ["V", "4e", 0, 0.6767, 0.25], ["O", "4e", 0, 0.0672, 0.25], ["O", "8f", 0.0902, 0.2008, 0.6089], ["O", "8f", 0.1904, 0.4456, 0.9154]], "relaxed_in": "r²SCAN+U (U = 1 eV on V)", "starting_structure": "a calculated one from the Alexandria database"}, "ground_state": {"method": "r²SCAN+U", "program": "dft", "energy_above_hull_meV_per_atom": 62, "band_gap_eV": 0.84, "band_gap_with_spin_orbit_eV": 0.84, "magnetic_order": "antiferromagnetic"}, "notes_on_the_results": {"notes": ["Spin–orbit coupling doesn't change the gap in r²SCAN+U on this structure, and so is taken not to change HSE06's."]}, "run_times": {"this_property": ["HSE06 single point with band energies (16 atoms, 45 k-points, bands at 5 k-points, spin-polarised): 80 s on 16 vCPUs (Intel Xeon)."]}}